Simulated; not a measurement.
{"formula": "CuSbSe2", "space_group": "Pnma", "property": "point defect", "of": {"defect": "Cr on Cu's site"}, "method": {"name": "r²SCAN+rVV10 supercell at one k-point, searched from several starting structures in PBEsol, corrected for its size, and set against HSE06's band edges", "program": "VASP 6.6.1, with our DFT code for the band edges and the permittivity, and pydefect 0.10.1 for the correction", "known_error": "Twenty-nine levels of Ti to Cu, nearly all in tetrahedral semiconductors, were 0.2 eV from measured ones on average, but both in gaps of over 3.5 eV were 0.8 too high; formation energies were 0.5 eV off for Schottky and Frenkel pairs, nearly all in halides, and a like calculation of neutral oxygen vacancies was 0.8 eV off."}, "notes": ["Charges from +3 to −1 were calculated, in a supercell of 64 atoms whose images lie 10.2 Å apart. There, at one mean-value k-point, away from Γ, VASP relaxed 27 defect structures with PBEsol, and then, with r²SCAN+rVV10, the best at each charge that the defect held. A relaxation stops, often at its first step in the second functional, once it is predicted to gain under 4 meV more in the first or 8 meV in the second, and that gain is counted. One that runs out of steps may have up to 50 meV left. The size correction (after Kumagai and Oba) uses a static permittivity of 16 to 55 by axis.", "Where Cr has a partly filled d or f shell, its levels are less sure, since r²SCAN misplaces such a shell.", "The remaining notes are on the crystal's structure and ground state.", "r²SCAN+rVV10 puts Cu's and Ag's filled d levels too high, so such a compound's gap is typically 0.6 to 1.1 eV too narrow, and can close."], "caution": "Some of these results are doubtful; see the notes after them.", "values": {"host_band_gap_eV": 1.21, "stable_charges": [1, 0], "transition_levels": [{"charges": "+1/0", "above_valence_band_eV": 0.65, "below_conduction_band_eV": 0.56}], "formation_energy_with_fermi_level_at_valence_band_top_eV": {"+2": 1.07, "+1": 1.01, "0": 1.66}, "formation_energy_with_fermi_level_in_mid_gap_eV": 1.61, "growth_for_these_energies": {"favours_the_defect": "most", "chemical_potentials_from_elements_at_0_K_eV": {"Cr": -1.51, "Cu": -0.02}, "in_equilibrium_with": ["elemental Sb", "solid Sb₂Se₃ from the Materials Project", "solid Cu₂Cr₃SbSe₈ (structure by analogy)"]}, "unpaired_electrons": {"+1": 4, "0": 5}, "capture_of_a_carrier": {"charge_before": 0, "captures": "hole", "zero_phonon_line_eV": 0.65, "relaxation_energy_eV": 0.13, "mean_phonon_energy_meV": null, "huang_rhys_factor": null, "classical_barrier_to_nonradiative_capture_eV": null, "emission_peak_if_radiative_eV": 0.52, "emission_width_at_300_K_eV": 0.19}}, "structure": {"cell": {"a": 6.347, "b": 3.969, "c": 14.923}, "sites": [["Cu", "4c", 0.2462, 0.25, 0.1716], ["Sb", "4c", 0.2749, 0.25, 0.9404], ["Se", "4c", 0.1213, 0.25, 0.3236], ["Se", "4c", 0.3756, 0.25, 0.5972]], "relaxed_in": "r²SCAN+rVV10", "starting_structure": "a calculated one from the Materials Project"}, "ground_state": {"method": "r²SCAN+rVV10", "program": "our DFT code", "energy_above_hull_meV_per_atom": 0, "magnetic_order": "none"}, "notes_on_the_results": {"notes": ["Aligned by the mean electrostatic potential, HSE06's valence-band top lies 0.41 eV below r²SCAN+rVV10's, and its conduction-band bottom 0.09 eV above r²SCAN+rVV10's, whose gap is 0.70 eV with the supercell's settings. These values leave out spin–orbit coupling, which narrows the ground state's gap by 0.04 eV. Unless it is said below, a deep level stays put while those edges move, so its depth changes by that edge's shift.", "At a charge of +1, with four unpaired electrons and 87% of the atoms' spin on one Cr, it has 4 Se at 2.46 to 2.52 Å, where Cu had 4 Se at 2.40 Å. At a charge of 0, with five unpaired electrons and 87% of the atoms' spin on one Cr, it has 4 Se at 2.52 Å, where Cu had 4 Se at 2.40 Å.", "At a charge of 0 the defect can capture a hole from the valence-band top, which frees 0.65 eV. The atoms then move, by 2.5 amu^½ Å in mass-weighted distance, and give 0.13 eV to phonons, so the emission peaks at 0.52 eV. Of that relaxation, 0.05 eV is the correction for the cell's size, mostly for the ions' polarisation beyond it. The motion and its forces are only those within the cell. They relax too little within the cell for the phonons' energy to be told from noise, but by a classical estimate the band is 0.19 eV wide at half its height at 300 K. As it came, that energy is 17 meV, for a Huang–Rhys factor of 7.7, which is only for information. The two states' parabolas cross 0.53 eV up, which is the classical barrier to capture without light. Any error in HSE06's gap passes into these energies. This isn't the light of a transition within Cr's own d or f shells, which wasn't calculated. With so little relaxation the barrier can't be told from noise either. In our tests in GaN, this method's emission peaks were 0.15 to 0.9 eV too low.", "These further numbers aren't settled. A state at a charge of +3 isn't counted, since a carrier is too loosely held for this method to be trusted on its energy. If it is counted, then by r²SCAN+rVV10's own states, at +3, +2, +1 and 0, (+3/+1) lies 0.05 eV above the valence-band top. A carrier in a wide orbital is counted from its band edge there, and moves with it from r²SCAN to HSE06. The energy of so spread a hole depends on the cell. At its one k-point, the perfect crystal's highest filled level lies 0.10 eV below the valence-band top.", "At a charge of +2, where it isn't stable, the last carriers may be the band's own, which only so small a cell holds near the defect. Only the nearest neighbours are listed, so longer bonds may be left out."]}, "run_times": {"this_property": ["Our DFT code, r²SCAN single point, 2 runs (16 atoms): 11 s (24 k-points) and 31 s (112 k-points) on 4 vCPUs (AMD EPYC).", "Our DFT code, r²SCAN single point with band energies, 3 runs (16 atoms, 72 k-points): from 9 s (bands at 32 k-points) to 17 s (bands at 95 k-points) on 16 vCPUs (AMD EPYC), summing to 36 s.", "Our DFT code, r²SCAN single point with band energies, 2 runs (16 atoms): 22 s (72 k-points, bands at 6 k-points) and 24 s (64 k-points, bands at 4 k-points) on 4 vCPUs (AMD EPYC).", "Our DFT code, HSE06 single point with band energies (16 atoms, 64 k-points, bands at 3 k-points): 3.3 min on 32 vCPUs (AMD EPYC).", "Our DFT code, HSE06 single point (16 atoms, 64 k-points): 2.2 min on 32 vCPUs (AMD EPYC).", "Our DFT code, r²SCAN DFPT Γ-point phonons, permittivity and Born charges with their ground state (16 atoms, 72 k-points, 200-point k-mesh for the density and further k-points of its own for the field's response): 6.0 min on 16 vCPUs (AMD EPYC).", "pydefect, finite-size charge corrections, 28 runs: 2 to 5 s each on 4 vCPUs (AMD EPYC), summing to 79 s.", "Its runs, timed or not, include those on the perfect crystal, and any on an element, but not those behind its hull of competing phases."]}}